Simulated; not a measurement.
{"formula": "Zn2GeO4", "space_group": "R-3", "property": "relaxed structure and ground state", "method": {"name": "SCAN", "program": "VASP 6.6.1", "in_general": "The crystal is relaxed with density functional theory in VASP, a plane-wave PAW code, using SCAN, a meta-GGA functional, with spin. DFT starts from a learned potential's guess (PET-MAD or PET-OMat) where that lies near the starting structure, and from the starting structure too where the guess goes far. A few collinear magnetic orders are tried wherever a moment survives, and the relaxation keeps the starting symmetry unless such an order lowers it. All this is at 0 K, for perfectly ordered crystals, without zero-point energy, spin–orbit coupling, a Hubbard U or long-range dispersion forces. VASP gives the energies, forces and stresses, and our own optimiser moves the atoms and the cell, with the stress corrected for the finite cutoff."}, "values": {"volume_Å3_per_atom": 13.26, "density_g_per_cm3": 4.78, "formation_energy_eV_per_atom": -1.717, "band_gap_eV": 2.58, "least_direct_gap_eV": 2.58, "magnetic_order": "none"}, "structure": {"cell": {"a": 14.243, "c": 9.509}, "sites": [["Zn", "18f", 0.0216, 0.212, 0.0843], ["Zn", "18f", 0.0247, 0.2155, 0.4173], ["Ge", "18f", 0.0198, 0.2143, 0.7498], ["O", "18f", 0.0026, 0.328, 0.7482], ["O", "18f", 0.0846, 0.209, 0.9041], ["O", "18f", 0.0882, 0.2107, 0.5973], ["O", "18f", 0.1013, 0.214, 0.2501]], "relaxed_in": "SCAN", "starting_structure": "a measured one from the Crystallography Open Database", "before_relaxation": {"space_group": "R-3", "cell": {"a": 14.27, "c": 9.581}, "sites": [["Zn", "18f", 0.021, 0.215, 0.083], ["Zn", "18f", 0.021, 0.215, 0.417], ["Ge", "18f", 0.021, 0.215, 0.75], ["O", "18f", 0.001, 0.329, 0.75], ["O", "18f", 0.091, 0.221, 0.904], ["O", "18f", 0.091, 0.222, 0.597], ["O", "18f", 0.109, 0.223, 0.25]]}}, "measured": ["Measured at an unlisted temperature: a = 14.270 Å and c = 9.581 Å (Soviet Physics Crystallography 15, 387, 1970; COD 9014631). The relaxed volume is 1.1% smaller. In the measured cell, the relaxed fractional coordinates put every atom within 0.15 Å of its measured place."], "notes_on_the_results": {"notes": ["Relaxed Zn₂GeO₄: space group R-3, 42 atoms in the primitive cell, 13.26 Å³ per atom, 4.78 g/cm³", "Neighbours: Zn1 and Zn2 have 4 O at 1.93 to 1.98 Å [ZnO₄ tetrahedron, angles 102 to 116°]. Ge has 4 O (3 at 1.76 and 1 at 1.77 Å) [GeO₄ tetrahedron, angles 105 to 112°]. O1, O2, O3 and O4 have 1 Ge at 1.76 to 1.77 Å and 2 Zn at 1.93 to 1.98 Å. The shortest Zn–Ge distance is 3.16 Å and Zn–Zn 3.17 Å.", "DFT ends in this structure both from the starting structure and from a learned potential's guess.", "Formation energy: −1.717 eV per atom, from hcp Zn (space group P6_3/mmc), Ge (space group Fd-3m) and O₂ molecules.", "Magnetism: no moments survive from a start with parallel spins.", "Band gap (SCAN): 2.58 eV, direct, at Γ."]}, "run_times": {"this_calculation": ["The learned potential PET-MAD, first guess at the structure, which DFT may not use (42 atoms): 16 s on 4 vCPUs (AMD EPYC).", "VASP, SCAN single point, 3 runs (42 atoms): from 8.3 min to 17 min (both of those: 2×2×2 k-mesh, spin-polarised, light settings) on 16 vCPUs, summing to 39 min.", "The learned potential PET-OMat, finite-difference Hessian to precondition DFT's relaxation, 2 runs (42 atoms): 15 to 17 s each on 4 vCPUs (Intel Xeon).", "VASP, SCAN relaxation, 2 runs (42 atoms, 2×2×2 k-mesh): 27 min (5 steps) and 52 min (9 steps) on 16 vCPUs (AMD EPYC).", "VASP, SCAN single point with band energies (42 atoms, 3×3×3 k-mesh, bands at 50 k-points): 31 min on 16 vCPUs (AMD EPYC).", "Together these used 40 vCPU-hours."]}}